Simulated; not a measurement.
{"material": "P6₃/mmc Ru(10-10) on Pmmn Cu₃Sn(001)", "family": "joints between two conductors", "design": {"substrate": "Cu3Sn", "film": "Ru", "fit": 1}, "method": "One abrupt interface between two stoichiometric slabs in vacuum, at 0 K, with the film strained to the substrate. Indices are on the axes of each space group's standard setting. Each crystal was relaxed beforehand in r²SCAN+rVV10 in VASP. The learned potential PET-MAD ranked its faces and endings, and with D3 chose the arrangement, and but for magnetic metals and some other magnets set the film's thinning and inner displacements and each slab's far face, which DFT holds as they are. r²SCAN+rVV10 in our DFT code (PAW, 480 eV, dipole correction) relaxed up to 6 Å on each side of the interface, and the same atoms of each slab alone, for up to three pairs of endings. The values are those of the pair with the highest work of separation less the cost of its two cuts, which is the potential's less what the bare slabs gain in DFT.", "check_against_measurements": {"summary": "The works were compared with published values for 30 pairs. The 6 pairs of solid elements, whose values rest on estimated surface energies, were 0.27 J/m² off (root mean square), but the 24 of a metal on a carbide, nitride or boride, mostly measured as liquid drops and then raised by 28% (the median by which the solid metals' calculated surface energies exceed their liquids' measured surface tensions), were 1.3 J/m² too high on average, and their differences hardly beat predicting none (1.15 against 1.26 J/m²). The work functions of 41 faces, nearly all of elements, were 0.31 eV off, and 0.11 eV too low on average. Works between other compounds, and the distance, are unchecked. About a fifth of the library was added after this comparison: most of its magnets, ordered alloys and semimetals, every crystal of over 24 atoms, and those with Pr, Nd or a noble gas.", "properties": {"work of separation": {"bar": "missed, with an error in a change of 1.18 J/m², against a bar of 0.45 and 1.44 for predicting no change", "least_change_taken_as_resolved": "1.45 J/m²"}, "contact potential": {"bar": "missed, with an error in a change of 0.41 eV, against a bar of 0.30 and 0.82 for predicting no change", "least_change_taken_as_resolved": "0.45 eV"}}}, "warnings": ["Nothing tests how far the two crystals would react in time, or whether this interface could be grown. Other faces, endings or oxygen contents can give very different values."], "substrate": {"formula": "Cu3Sn", "space_group": "Pmmn", "lattice_lengths_A": [4.282, 5.459, 4.757], "face": "(001)", "cells_in_the_ending": 1, "outer_planes_before_relaxing": "CuSn, Cu₂ at 0.9 Å, Cu₂ at 2.4 Å", "on_the_relaxed_bare_face": "each element's outermost atom lies at a depth of 0.0 Å for Sn and 0.5 Å for Cu", "bare_work_function_eV": 4.64}, "film": {"formula": "Ru", "space_group": "P6_3/mmc", "lattice_lengths_A": [2.699, 2.699, 4.267], "face": "(10-10)", "cells_in_the_ending": 1, "outer_planes_before_relaxing": "Ru, Ru at 0.8 Å, Ru at 2.3 Å", "note": "The lattice lengths are the unstrained crystal's, and the bare levels the strained film's.", "bare_work_function_eV": 4.84}, "fit": "2 cells of Ru(10-10) on 1 of Cu₃Sn(001), with [0001] along [100], in 23.4 Å² and 44 atoms; the film is strained by +1.1% and +0.4% in the plane and −0.3% along its normal", "values": {"work_of_separation_J_per_m2": 4.26, "shortest_distance_across_A": 2.67, "contact_potential_eV": 0.2}, "standard_errors": {}, "definitions": {"work_of_separation_J_per_m2": "The energy to part the interface into two relaxed slabs, with the film still strained.", "shortest_distance_across_A": "The shortest distance between an atom of the substrate and one of the film.", "contact_potential_eV": "The film's work function less the substrate's, on the bare faces that join."}, "search": ["the learned potential PET-MAD, with D3's dispersion, relaxed 32 placings, and has a work of separation of 4.28 J/m² for this one", "Cu₃Sn ends, before relaxing and in one cell of its face, in CuSn, Cu₂ at 0.9 Å, Cu₂ at 2.4 Å", "Ru ends, before relaxing and in one cell of its face, in Ru, Ru at 0.8 Å, Ru at 2.3 Å"], "other_endings": [], "bonding": "shortest distance across 2.67 Å (Ru–Cu, the film's atom first); contacts within 1.17 times their covalent radii and 0.7 Å of both atoms' shortest: Ru–Cu 34.2 per nm² at 2.67–2.80 Å, Ru–Sn 17.1 per nm² at 2.71–2.78 Å", "structure": {"cell_A": [[4.282, 0.0, 0.0], [0.0, 5.459, 0.0], [0.0, 0.0, 38.4]], "symbols": "Sn Cu Cu Cu Cu Cu Cu Sn Sn Cu Cu Cu Cu Cu Cu Sn Sn Cu Cu Cu Cu Cu Cu Sn Ru Ru Ru Ru Ru Ru Ru Ru Ru Ru Ru Ru Ru Ru Ru Ru Ru Ru Ru Ru", "substrate_atoms": 24, "positions_from_the_learned_potential_A": [[2.14, 0.0, 7.13], [2.14, 2.73, 7.53], [4.28, 4.07, 8.06], [0.0, 1.39, 8.05], [2.14, 4.15, 9.58], [2.14, 1.31, 9.58], [4.28, 0.0, 10.2], [0.0, 2.73, 10.43], [2.14, 0.0, 11.94], [2.14, 2.73, 12.12], [0.0, 4.08, 12.82], [0.0, 1.38, 12.82], [2.14, 4.11, 14.3], [2.14, 1.35, 14.3], [4.28, 0.0, 14.98], [0.0, 2.73, 15.14], [2.14, 5.45, 16.66], [2.14, 2.72, 16.86], [4.28, 4.11, 17.48], [4.28, 1.34, 17.47], [2.14, 4.18, 19.02], [2.14, 1.26, 19.01], [4.28, 5.45, 19.77], [4.28, 2.72, 19.72], [4.28, 1.36, 31.27], [2.15, 5.45, 30.62], [0.01, 5.45, 29.1], [2.14, 4.09, 28.33], [0.0, 1.36, 26.75], [2.14, 5.45, 26.0], [0.0, 5.45, 24.44], [2.14, 4.09, 23.67], [4.28, 1.31, 22.16], [2.14, 5.45, 21.37], [4.28, 4.08, 31.27], [2.15, 2.72, 30.62], [0.01, 2.72, 29.1], [2.14, 1.36, 28.33], [0.0, 4.09, 26.75], [2.14, 2.72, 25.99], [0.0, 2.72, 24.42], [2.14, 1.35, 23.67], [4.28, 4.14, 22.16], [2.14, 2.72, 21.38]], "relaxed_positions_A": [[2.14, 0.0, 7.13], [2.14, 2.73, 7.53], [4.28, 4.07, 8.06], [0.0, 1.39, 8.05], [2.14, 4.15, 9.58], [2.14, 1.31, 9.58], [4.28, 0.0, 10.2], [0.0, 2.73, 10.43], [2.14, 0.0, 11.94], [2.14, 2.73, 12.12], [0.0, 4.08, 12.82], [0.0, 1.38, 12.82], [2.14, 4.11, 14.3], [2.14, 1.35, 14.3], [4.28, -0.0, 14.97], [-0.0, 2.73, 15.19], [2.14, 5.46, 16.68], [2.14, 2.73, 16.9], [4.28, 4.11, 17.55], [4.28, 1.34, 17.55], [2.14, 4.18, 19.07], [2.14, 1.27, 19.07], [4.28, 5.45, 19.84], [4.28, 2.72, 19.8], [4.28, 1.36, 31.31], [2.14, 5.45, 30.66], [0.0, 5.45, 29.14], [2.14, 4.09, 28.37], [-0.0, 1.36, 26.79], [2.14, 5.45, 26.05], [-0.0, 5.45, 24.46], [2.14, 4.09, 23.71], [4.28, 1.33, 22.21], [2.14, 5.45, 21.44], [4.28, 4.09, 31.31], [2.14, 2.72, 30.66], [0.0, 2.72, 29.14], [2.14, 1.36, 28.37], [-0.0, 4.09, 26.79], [2.14, 2.72, 26.04], [-0.0, 2.72, 24.45], [2.14, 1.35, 23.71], [4.28, 4.12, 22.21], [2.14, 2.72, 21.46]], "largest_force_eV_per_A": 0.011}, "run_times": ["structure search with the learned potential PET-MAD and D3 (44 atoms): 91 s on 16 vCPUs (Intel Xeon).", "r²SCAN+rVV10 relaxation of a slab in our DFT code, 3 runs (20 to 44 atoms): 57 to 79 s each on 16 vCPUs (AMD EPYC, Intel Xeon).", "r²SCAN+rVV10 single point of a slab in our DFT code, 3 runs (20 to 44 atoms): 24 to 88 s each on 16 vCPUs (AMD EPYC, Intel Xeon)."]}